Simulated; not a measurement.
{"formula": "Sr3GeO5", "space_group": "P4/ncc", "property": "point defect", "of": {"defect": "Sr vacancy", "site": ["Sr", "8f", 0.0559, 0.9441, 0.25]}, "method": {"name": "r²SCAN supercell at one k-point, searched from several starting structures in PBEsol, corrected for its size, and set against HSE06's band edges", "program": "VASP 6.6.1, with our DFT code for the band edges and the permittivity, and pydefect 0.10.1 for the correction"}, "notes": ["Only the nearest neighbours are listed, so longer bonds may be left out.", "The remaining notes are on the crystal's structure and ground state.", "The gap in r²SCAN is typically 20 to 30% too narrow, by our tests."], "caution": "Some of these results are doubtful; see the notes after them.", "structure": {"origin_choice": 2, "cell": {"a": 7.073, "c": 11.117}, "sites": [["Sr", "4c", 0.25, 0.25, -0.0114], ["Sr", "8f", 0.0559, 0.9441, 0.25], ["Ge", "4b", 0.75, 0.25, 0], ["O", "4c", 0.25, 0.25, 0.2079], ["O", "16g", 0.163, 0.5755, 0.4023]], "relaxed_in": "r²SCAN", "starting_structure": "a calculated one from the Materials Project"}, "values": {"stable_charges": null, "transition_levels": null, "formation_energy_with_fermi_level_at_valence_band_top_eV": null, "formation_energy_with_fermi_level_in_mid_gap_eV": null}, "ground_state": {"method": "r²SCAN", "program": "our DFT code", "energy_above_hull_meV_per_atom": 6, "magnetic_order": "none"}, "notes_on_the_results": {"notes": ["Charges from +2 to −2 were calculated, in a supercell of 72 atoms whose images lie 10.0 Å apart. There, at one mean-value k-point, away from Γ, VASP relaxed 31 defect structures with PBEsol, and then, with r²SCAN, the best at each charge that the defect held. A relaxation stops, often at its first step in the second functional, once it is predicted to gain under 4 meV more in the first or 8 meV in the second, and that gain is counted. One that runs out of steps may have up to 50 meV left. The size correction (after Kumagai and Oba) uses a static permittivity of 11.0 to 14.0 by axis. Of two sites it is on the one that is lowest at a charge of −2, by 0.08 eV in PBEsol. Its other charges were started only there, and on another site its levels may differ.", "The band edges are HSE06's, by our DFT code, 4.6 eV apart. Aligned by the mean electrostatic potential, HSE06's valence-band top lies 0.75 eV below r²SCAN's, and its conduction-band bottom 0.21 eV above r²SCAN's, whose gap is 3.67 eV with the supercell's settings. Unless it is said below, a deep level stays put while those edges move, so its depth changes by that edge's shift.", "The defect's levels aren't settled, since at a charge of +2 a run didn't finish or didn't settle.", "The study goes on without counting those runs of the defect, so none of the numbers below is settled. That leaves no calculated state at a charge of +2, though one there may be stable. It may lie far lower, so any formation energy below may be far too high, and any charge beyond those that were calculated is a guess. As the Fermi level rises through the gap, the defect's charge goes from 0 to −1, then −2. (0/−1) lies 0.14 eV above the valence-band top and 4.48 eV below the conduction-band bottom. (−1/−2) lies 1.31 eV above the valence-band top and 3.31 eV below the conduction-band bottom.", "At a charge of −2, its 6 nearest O (at first 2.47 to 2.62 Å away) move by 0.1 to 0.4 Å outwards. At a charge of −1, with one unpaired electron and 92% of the atoms' spin on two O, its 6 nearest O (at first 2.47 to 2.62 Å away) move by up to 0.3 Å outwards. At a charge of 0, one O atom nearby moves 1.9 Å, and then has 1 O at 1.49 Å.", "Formation energy, not settled: 0.60 eV with the Fermi level in mid-gap (3.77 eV at the valence-band top and −4.03 eV at the conduction-band bottom), under the conditions of growth that favour the defect most, with a chemical potential, counted from the element at 0 K, of −4.85 eV for Sr, in equilibrium with O₂ gas at 1000 K and 1 bar and solid SrO from the Materials Project. Under the conditions that favour it least, it costs 2.56 eV more. Where the energy is below zero, the defect would form until it had moved the Fermi level. These energies put the crystal 6 meV per atom above its competing phases of other formulas, which is within the functional's error, so it is taken as level with them, which narrows the chemical potentials' range or fixes them.", "At a charge of −1 the defect can capture an electron from the conduction-band bottom, which frees 3.31 eV. Its luminescence isn't settled, since its levels aren't, so these numbers are only for information. The atoms then move, by 3.4 amu^½ Å in mass-weighted distance, and give 0.87 eV to phonons, so the emission peaks at 2.45 eV. Of that relaxation, 0.38 eV is the correction for the cell's size, mostly for the ions' polarisation beyond it. The motion and its forces are only those within the cell. By the forces that set off that motion, the phonons' mean energy is 41 meV, and so the Huang–Rhys factor is 21. That makes the band 0.45 eV wide at half its height in the cold, and 0.55 eV at 300 K. The two states' parabolas cross 1.7 eV up, which is the classical barrier to capture without light. Any error in HSE06's gap passes into these energies.", "At a charge of +2 at least one starting structure didn't settle, or rearranged the whole cell, and is left out. At a charge of 0 or above, the vacancy's holes can bond the anions around it in many ways. So further starting structures brought those anions together, or moved one towards the empty site. The most promising new structures, if any, were also relaxed in r²SCAN, and count where it finds them clearly lower. A still lower one isn't ruled out. (0/−1) lies inside r²SCAN's own valence band, and is in the gap only if it really stays put while that edge moves to HSE06's.", "The remaining notes are on the crystal's structure and ground state.", "The crystal's relaxation moved far from the starting structure."], "on_the_method": {"known_error": "This sort of defect wasn't checked systematically, but donors' levels deeper than 0.1 eV were 0.4 eV from measured ones on average, and anion vacancies' 0.6 eV; formation energies were 0.5 eV off for Schottky and Frenkel pairs, nearly all in halides, and a like calculation of neutral oxygen vacancies was 0.8 eV off."}}, "run_times": {"this_property": ["Our DFT code, r²SCAN single point (36 atoms, 16 k-points): 11 s on 4 vCPUs (AMD EPYC).", "Our DFT code, HSE06 single point with band energies (36 atoms, 18 k-points, bands at 1 k-point): 2.1 min on 16 vCPUs (AMD EPYC).", "Our DFT code, r²SCAN single point with band energies (36 atoms, 32 k-points, bands at 4 k-points): 17 s on 4 vCPUs (AMD EPYC).", "Our DFT code, r²SCAN DFPT Γ-point phonons, permittivity and Born charges with their ground state (36 atoms, 16 k-points, further k-points of its own for the field's response): 82 s on 16 vCPUs (AMD EPYC).", "pydefect, finite-size charge corrections, 22 runs: 2 to 3 s each on 4 vCPUs, summing to 47 s.", "Its runs, timed or not, include those on the perfect crystal, and any on an element, but not those behind its hull of competing phases."]}}